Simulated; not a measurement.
{"formula": "YPO4", "space_group": "I4_1/amd", "property": "large polarons", "method": {"name": "r²SCAN, by Fröhlich's model and Feynman's solution of it, from the band masses, the Born charges and the vibrations at Γ", "program": "dft", "known_error": "In our tests on six simple semiconductors and halides, the electrons' coupling lay within 20% of the value that follows from measurements in five (listed by Devreese, arXiv:cond-mat/0004497) and was half of it in CuCl (whose measured phonon we took from memory), and holes, edges of d or f bands and compounds of Pb, Bi or Po weren't tested."}, "notes": ["Masses are in electron masses, at the polar phonons' energy from each band edge, and α is the Fröhlich coupling. The model leaves out short-range forces, which can trap a carrier whatever its α.", "Here k is in the reciprocal vectors of the cell that is given.", "The remaining notes are on the crystal's structure and ground state.", "The gap in r²SCAN is typically 20 to 30% too narrow, by our tests."], "caution": "Some of these results are doubtful; see the notes after them.", "values": {"electron_frohlich_coupling": 3.76, "electron_polaron_binding_meV": 283, "electron_polaron_mass_m_e": 4.6, "hole_frohlich_coupling": 5.39, "hole_polaron_binding_meV": 422, "hole_polaron_mass_m_e": null, "mean_longitudinal_polar_phonon_meV": 71}, "structure": {"origin_choice": 2, "cell": {"a": 6.904, "c": 6.025}, "sites": [["Y", "4a", 0, 0.75, 0.125], ["P", "4b", 0, 0.25, 0.375], ["O", "16h", 0, 0.0754, 0.2157]], "relaxed_in": "r²SCAN", "starting_structure": "a measured one from the Crystallography Open Database"}, "ground_state": {"method": "r²SCAN", "program": "dft", "energy_above_hull_meV_per_atom": 0, "magnetic_order": "none"}, "notes_on_the_results": {"notes": ["ε∞ is 3.12 and ε₀ is 8.59, and 1/ε∞ − 1/ε₀, as a mean over directions, is 0.205. The longitudinal polar modes that screen most lie between 36 and 144 meV. One mean stands for them only roughly.", "Electrons, at a point near k = (0.36, 0.36, 0): the conductivity mass is 1.9, and α uses ⟨√m⟩² = 1.6. Summed over the polar modes, α is 3.76, and with a mean phonon of 71 meV the length √(ħ/2mω) is 5.7 Å. The polaron is bound by 283 meV, and its mass is 4.6. So heavy a carrier, with so short a length, may really be a small polaron, which this model doesn't describe.", "Holes, at Γ: the conductivity mass is 3.3, and α uses ⟨√m⟩² = 3.5. Summed over the polar modes, α is 5.39, and with a mean phonon of 72 meV the length √(ħ/2mω) is 3.9 Å. The polaron is bound by 422 meV, and its mass is 22. With the band's anisotropy, the coupling adds to the polaron's mass, to first order, as α = 6.54 would in a round band. By direction and band, the masses run from about 1.9 to 10 or more, so one mass stands for them only roughly. The polaron's mass counts as no value, since at so strong a coupling it rises steeply with any error in α, and the carrier may trap itself.", "Each band within 0.12 eV of an edge is calculated out to 0.4 Å⁻¹ from it, and interpolated smoothly between the calculated directions. The conductivity mass is from the carriers' mean squared speed in those bands, by Boltzmann's weights. Their kT is set to two fifths of the phonons' energy, so that a parabolic band's current would be carried at that energy.", "For the coupling and the range of masses, a band is taken as a parabola in each direction, which understates α and the polaron's mass where it flattens further out. Where it doesn't reach the phonons' energy, the parabola is fitted where it comes nearest to that, and is rough. In the coupling, a split-off band counts by its Boltzmann factor at 300 K, or is left out if it's over 0.04 eV away and flat in some direction. A polaron's mass is the conductivity mass times the factor that Feynman's whole solution gives for the ellipsoid that best fits its band.", "The remaining notes are on the crystal's structure and ground state.", "Learned potentials relaxed some other structures of this formula and put them higher, and DFT didn't calculate them, so one may still be lower."]}, "run_times": {"this_property": ["r²SCAN DFPT Γ-point phonons, permittivity and Born charges with their ground state (12 atoms, 4×4×4 k-mesh): 98 s on 16 vCPUs (AMD EPYC).", "r²SCAN single point with band energies, 3 runs (12 atoms, 4×4×4 k-mesh): from 4 s (bands at 49 k-points) to 6 s (bands at 92 k-points) on 4 vCPUs, summing to 14 s.", "Together these used 27 vCPU-minutes."]}}